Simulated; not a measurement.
{"formula": "RbAg3S2", "space_group": "C2/m", "property": "Seebeck coefficient against doping and temperature", "of": {"carriers": "holes"}, "method": {"name": "Boltzmann equation at a constant relaxation time, on HSE06's bands with spin–orbit coupling, as our own script fitted them to its levels and r²SCAN's", "program": "The DFT code and BoltzTraP2 26.3.1", "known_error": "In our tests on 16 doped crystals with gaps under 1 eV in r²SCAN, it missed 66 measured coefficients by 20 μV/K in the median, and nine in ten by under 70."}, "notes": ["BoltzTraP2 interpolated the bands from 375 k-points that symmetry leaves distinct, and misses further points near the edges by about 2 meV.", "Each mass is that of one parabolic band with as many holes and the same conductivity or Seebeck coefficient.", "While one sign of carrier conducts, the coefficient depends on how the relaxation time changes with energy, and not on its length. The second set of values has scattering in proportion to the density of states, which in doped crystals missed measurements by more, nearly always falling short, and sometimes had the wrong sign.", "The highest power factor is sought among the dopings of 10¹⁷ to 10²¹ per cm³ that give the coefficient the carriers' own sign, and leave the Fermi level within 0.5 eV of the gap.", "Doping only moves the Fermi level in the static crystal's bands, which is crude at 10²¹ per cm³. Phonon drag and polarons are left out, and whether the crystal can be so doped or so heated isn't calculated.", "The remaining notes are on the crystal's structure and ground state.", "r²SCAN puts Cu's and Ag's filled d levels too high, so such a compound's gap is typically 0.6 to 1.1 eV too narrow, and can close."], "caution": "Some of these results are doubtful; see the notes after them.", "values": {"net_doping_per_cm3": [1e+18, 1e+19, 1e+20, 1e+21], "seebeck_coefficient_microvolt_per_K": {"300 K": [563, 366, 180, 50], "600 K": [652, 454, 260, 94], "900 K": [686, 505, 309, 131]}, "seebeck_coefficient_with_scattering_by_density_of_states_microvolt_per_K": {"300 K": [498, 302, 122, 37], "600 K": [595, 397, 206, 67], "900 K": [431, 452, 260, 92]}, "seebeck_coefficient_by_axis_microvolt_per_K": {"best conducting": {"300 K": [568, 371, 183, 42], "600 K": [649, 451, 256, 83], "900 K": [689, 498, 301, 120]}, "second": {"300 K": [531, 334, 143, 131], "600 K": [642, 446, 275, 164], "900 K": [728, 579, 385, 184]}, "third": {"300 K": [562, 367, 203, -25], "600 K": [716, 516, 299, 49], "900 K": [555, 474, 275, 124]}}, "conductivity_over_relaxation_time_1e18_per_ohm_m_s": {"300 K": [0.034, 0.33, 3.2, 21], "600 K": [0.027, 0.27, 2.6, 20], "900 K": [0.024, 0.23, 2.3, 19]}, "conductivity_over_relaxation_time_by_axis_1e18_per_ohm_m_s": {"best conducting": {"300 K": [0.086, 0.86, 8.4, 55], "600 K": [0.071, 0.71, 6.8, 50], "900 K": [0.059, 0.59, 5.7, 46]}, "second": {"300 K": [0.012, 0.11, 0.99, 7.4], "600 K": [0.0072, 0.072, 0.68, 9.0], "900 K": [0.0077, 0.075, 0.76, 9.6]}, "third": {"300 K": [0.0033, 0.032, 0.29, 1.7], "600 K": [0.0041, 0.041, 0.4, 1.9], "900 K": [0.0039, 0.036, 0.33, 2.0]}}, "undoped_seebeck_coefficient_microvolt_per_K": {"600 K": -505, "900 K": -353}, "undoped_seebeck_coefficient_with_scattering_by_density_of_states_microvolt_per_K": {"600 K": -948, "900 K": -637}, "undoped_seebeck_coefficient_by_axis_microvolt_per_K": {"best conducting": {"600 K": 4, "900 K": 1}, "second": {"600 K": -945, "900 K": -671}, "third": {"600 K": -883, "900 K": -565}}, "undoped_conductivity_over_relaxation_time_1e18_per_ohm_m_s": {"600 K": 7.8e-05, "900 K": 0.0057}, "undoped_conductivity_over_relaxation_time_by_axis_1e18_per_ohm_m_s": {"best conducting": {"600 K": 0.0001, "900 K": 0.0074}, "second": {"600 K": 7.1e-05, "900 K": 0.0053}, "third": {"600 K": 5.8e-05, "900 K": 0.0044}}, "undoped_carriers_of_each_sign_per_cm3": {"600 K": 670000000000000.0, "900 K": 5.4e+16}, "fermi_level_below_the_valence_band_top_eV": {"300 K": [-0.1, -0.04, 0.03, 0.17], "600 K": [-0.27, -0.15, -0.02, 0.16], "900 K": [-0.46, -0.28, -0.09, 0.14]}, "conductivity_mass_in_electron_masses": {"300 K": [0.84, 0.84, 0.87, 1.3], "600 K": [1.0, 1.0, 1.1, 1.4], "900 K": [1.2, 1.2, 1.2, 1.5]}, "seebeck_mass_in_electron_masses": {"300 K": [1.7, 1.7, 1.7, 1.7], "600 K": [1.7, 1.7, 1.7, 1.7], "900 K": [1.7, 1.7, 1.7, 1.7]}, "highest_power_factor_over_relaxation_time_1e10_W_per_m_K2_s": {"300 K": 11, "600 K": 22, "900 K": 34}, "doping_at_that_power_factor_per_cm3": {"300 K": 1e+20, "600 K": 3e+20, "900 K": 6e+20}, "seebeck_coefficient_at_that_power_factor_microvolt_per_K": {"300 K": 154, "600 K": 164, "900 K": 163}, "gap_of_these_bands_eV": 1.15}, "structure": {"cell": {"a": 16.073, "b": 4.298, "c": 8.858, "beta": 114.34}, "sites": [["Rb", "4i", 0.1329, 0, 0.0414], ["Ag", "4i", 0.0604, 0, 0.4054], ["Ag", "4i", 0.3111, 0, 0.5865], ["Ag", "4i", 0.4025, 0, 0.3493], ["S", "4i", 0.1967, 0, 0.704], ["S", "4i", 0.4805, 0, 0.773]], "relaxed_in": "r²SCAN", "starting_structure": "a calculated one from the Materials Project"}, "ground_state": {"method": "r²SCAN", "program": "dft", "energy_above_hull_meV_per_atom": 9, "magnetic_order": "none"}, "notes_on_the_results": {"notes": ["The bands are r²SCAN's, corrected by a fit to HSE06's own levels at 37 k-points. Near the edges the fit misses a point that is left out of it by about 5 meV, on average.", "The bands have a gap of 1.15 eV, against a gap of 0.58 eV in r²SCAN with spin–orbit coupling.", "Within 0.3 eV of their top, the valence bands have maxima at the zone-boundary point k = (1, 0, −0.5) (one valley) and at Γ (one valley, 0.13 eV lower). Here k is in the reciprocal axes of the conventional cell. Valleys with a barrier of under 15 meV between them count as one.", "The undoped crystal's own electrons and holes change the coefficient by 10 μV/K or more up to 10¹⁸ per cm³ at 900 K, and the second set's often at heavier doping and lower temperature too. Those values hang on the gap, and on giving electrons and holes the same relaxation time.", "The undoped values hang on the gap, and the coefficient above all on the assumption that electrons and holes have the same relaxation time. At 600 and 900 K they hold only for a perfect crystal, since a real one's defects can outnumber so few carriers. At 600 K the coefficient can be tens of μV/K off, since the sums count no state over 18 kT from the Fermi level. At 300 K the gap is too wide for the sums to give them.", "The values without an axis are for grains of all orientations side by side. In so low a symmetry the axes are the conductivity's principal ones, which are found anew at each doping and temperature. It can conduct under 5% as well along the third as it does at best, so the coefficient there is of little use, and a few carriers of the other sign can set it.", "The remaining notes are on the crystal's structure and ground state.", "Another structure of this formula, one from OQMD in space group P-3m1, lies 6 meV per atom below the crystal."]}, "run_times": {"this_property": ["r²SCAN+SOC single point with band energies, 9 runs (12 atoms, 80 k-points): from 12 s (bands at 5 k-points) to 43 s (bands at 69 k-points) on 16 vCPUs (AMD EPYC), summing to 4.7 min.", "Gaussian-process model of a hybrid's correction to the bands, 3 runs: 2 s each on 4 vCPUs (AMD EPYC), summing to 6 s.", "HSE06+SOC single point with band energies, 3 runs (12 atoms, 16 k-points, light settings): from 1.8 min (bands at 9 k-points) to 1.9 min (bands at 12 k-points) on 16 vCPUs (AMD EPYC), summing to 5.5 min.", "BoltzTraP2, band interpolation and Boltzmann transport (12 atoms, 8 bands, 375 irreducible k-points): 4 s on 4 vCPUs (AMD EPYC).", "BoltzTraP2, band interpolation and search for valleys (12 atoms, 8 bands, 375 irreducible k-points): 3 s on 4 vCPUs (AMD EPYC).", "Together these used 2.7 vCPU-hours."]}}